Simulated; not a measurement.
{"formula": "Ca2SnN", "space_group": "Cmcm", "property": "relaxed structure and formation energy", "method": {"name": "r²SCAN", "program": "dft", "known_error": "On compounds other than oxides and halides in our tests, it missed measured formation enthalpies by 0.06 eV per atom and volumes by 1.6% on average. Its competing phases and elements may have used one too. Put on one zero, their energies agreed within 0.13 meV per atom in nine of ten, but about one magnetic run in fifty ended in another state."}, "notes": ["A learned potential took the relaxation's first steps, and DFT finished it. No distortion of lower symmetry was looked for, except any that an order of spins or orbitals brings, so the crystal may be unstable against one.", "The values with spin–orbit coupling rest on a further run, with no atom moved. All the others leave it out.", "The hull is built from a list of measured and predicted phases of these elements, in the same method. Most of those were relaxed by a learned potential and then loosely by DFT, which in a few left the potential's cell as it was.", "The states at the Fermi level are averaged over about 0.1 eV.", "A label such as Ca1 counts that element's sites, in the structure's order.", "The formation energy is relative to fcc Ca, grey Sn and N₂ molecules.", "Our list of phases has no other structure of this formula, so none was compared."], "values": {"formation_energy_eV_per_atom": -0.87, "energy_above_hull_meV_per_atom": 13, "cohesive_energy_eV_per_atom": 3.92, "band_gap_eV": 0.0, "states_at_fermi_level_per_eV_per_atom": 0.16, "unenhanced_sommerfeld_coefficient_mJ_per_K2_per_mol_of_atoms": 0.38, "density_g_per_cm3": 4.08, "volume_Å3_per_atom": 21.68, "magnetic_order": "none", "formation_energy_with_spin_orbit_eV_per_atom": -0.871, "band_gap_with_spin_orbit_eV": 0.0, "states_at_fermi_level_with_spin_orbit_per_eV_per_atom": 0.17, "dimensions_of_bonding": 3, "is_polar": false, "nearest_neighbours_Å": {"Ca–N": 2.37, "Sn–Sn": 2.98}, "neighbours": {"Ca1": "2 N at 2.37 Å (97° apart), 7 Ca (1 at 3.22, 2 at 3.56 and 4 at 3.61 Å) and 6 Sn (4 at 3.39 and 2 at 3.68 Å)", "Ca2": "4 N (2 at 2.43 and 2 at 2.48 Å), 5 Ca (1 at 3.22 and 4 at 3.28 Å) and 1 Sn at 3.50 Å", "Sn": "4 Sn (2 at 2.98 and 2 at 3.56 Å, the nearest two 111° apart) and 7 Ca (4 at 3.39, 1 at 3.50 and 2 at 3.68 Å)", "N": "6 Ca (2 at 2.37, 2 at 2.43 and 2 at 2.48 Å) [NCa₆ octahedron, angles 84 to 97°]"}, "lowest_mixture_of_other_formulas": [{"formula": "Ca7Sn3N2", "space_group": "Cmmm", "share_of_atoms": 0.562, "formation_energy_eV_per_atom": -0.953, "structure_is_from": "Alexandria"}, {"formula": "Ca2SnN2", "space_group": "Cmce", "share_of_atoms": 0.391, "formation_energy_eV_per_atom": -0.824, "structure_is_from": "the Materials Project"}, {"formula": "CaSn2", "space_group": "R-3m", "share_of_atoms": 0.047, "formation_energy_eV_per_atom": -0.548, "structure_is_by_analogy": true}], "energy_above_that_mixture_meV_per_atom": 13}, "structure": {"cell": {"a": 3.556, "b": 19.898, "c": 4.902}, "sites": [["Ca", "4c", 0, 0.1196, 0.25], ["Ca", "4c", 0, 0.2815, 0.25], ["Sn", "4c", 0, 0.4574, 0.25], ["N", "4c", 0, 0.6985, 0.25]], "relaxed_in": "r²SCAN", "before_relaxation": {"source": "a calculated one, made by putting other elements into a structure from the Materials Project or the Crystallography Open Database and relaxing it with the learned potential PET-OMat", "space_group": "Cmcm", "cell": {"a": 3.548, "b": 20.072, "c": 4.983}, "sites": [["Ca", "4c", 0, 0.1199, 0.25], ["Ca", "4c", 0, 0.2815, 0.25], ["Sn", "4c", 0, 0.4573, 0.25], ["N", "4c", 0, 0.6982, 0.25]]}}, "notes_on_the_results": {"notes": ["Through its 2 N, Ca1 shares an edge with 1 Ca, and corners with 8 Ca (Ca–N–Ca 96 to 179°). Through its 4 N, Ca2 shares edges with 5 Ca, and corners with 10 Ca (Ca–N–Ca 94 to 179°). That count leaves out Sn.", "The relaxed crystal is itself among the listed phases, one from Alexandria.", "No moments survive from a start with parallel spins."]}, "run_times": {"relaxation_and_ground_state": ["The learned potential PET-MAD, first guess at the structure, which DFT may not use (8 atoms): 8 s on 4 vCPUs (Intel Xeon).", "r²SCAN single point, 4 runs (8 atoms): from 11 s (200 k-points, light settings) to 22 s (560 k-points) on 4 vCPUs (AMD EPYC), summing to 67 s.", "r²SCAN relaxation, 2 runs (8 atoms, 6 steps): 13 s (288 k-points) and 18 s (560 k-points) on 16 vCPUs (AMD EPYC).", "r²SCAN single point with band energies (8 atoms, 336 k-points, bands at 239 k-points): 8 s on 16 vCPUs (AMD EPYC).", "r²SCAN single point with density of states (8 atoms, 120 k-points, 960-point k-mesh for the density of states): 25 s on 4 vCPUs (AMD EPYC).", "r²SCAN+SOC single point with density of states (8 atoms, 120 k-points, 960-point k-mesh for the density of states): 28 s on 16 vCPUs (AMD EPYC).", "Together these used 25 vCPU-minutes."]}}